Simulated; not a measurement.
{"formula": "CaLaAl3O7", "space_group": "Cmm2", "property": "large polarons", "method": {"name": "r²SCAN, by Fröhlich's model and Feynman's solution of it, from the band masses, the Born charges and the vibrations at Γ", "program": "dft", "known_error": "In our tests on six simple semiconductors and halides, the electrons' coupling lay within 20% of the value that follows from measurements in five (listed by Devreese, arXiv:cond-mat/0004497) and was half of it in CuCl (whose measured phonon we took from memory), and holes, edges of d or f bands and compounds of Pb, Bi or Po weren't tested."}, "notes": ["Masses are in electron masses, at the polar phonons' energy from each band edge, and α is the Fröhlich coupling. The model leaves out short-range forces, which can trap a carrier whatever its α.", "Here k is in the reciprocal vectors of the cell that is given.", "The remaining notes are on the crystal's structure and ground state.", "The gap in r²SCAN is typically 20 to 30% too narrow, by our tests."], "structure": {"cell": {"a": 10.894, "b": 11.169, "c": 5.151}, "sites": [["Ca", "4d", 0.1588, 0, 0], ["La", "4e", 0, 0.3353, 0.0237], ["Al", "4c", 0.25, 0.25, 0.5251], ["Al", "4d", 0.3523, 0, 0.5559], ["Al", "4e", 0, 0.1396, 0.4767], ["O", "2a", 0, 0, 0.3288], ["O", "2b", 0, 0.5, 0.6917], ["O", "4d", 0.3586, 0, 0.2191], ["O", "4e", 0, 0.1406, 0.813], ["O", "8f", 0.1238, 0.2151, 0.3284], ["O", "8f", 0.2126, 0.3755, 0.7154]], "relaxed_in": "r²SCAN", "starting_structure": "a calculated one from the Alexandria database"}, "values": {"electron_frohlich_coupling": 2.67, "electron_polaron_binding_meV": 163, "electron_polaron_mass_m_e": 0.91, "hole_frohlich_coupling": 7.18, "hole_polaron_binding_meV": null, "hole_polaron_mass_m_e": null, "mean_longitudinal_polar_phonon_meV": 59}, "ground_state": {"method": "r²SCAN", "program": "dft", "energy_above_hull_meV_per_atom": 13, "magnetic_order": "none"}, "notes_on_the_results": {"notes": ["ε∞ is 3.13 and ε₀ is 11.6, and 1/ε∞ − 1/ε₀, as a mean over directions, is 0.231. The longitudinal polar modes that screen most lie between 27 and 112 meV. One mean stands for them only roughly.", "Electrons, at Γ: the conductivity mass is 0.53, and α uses ⟨√m⟩² = 0.53. Summed over the polar modes, α is 2.67, and with a mean phonon of 59 meV the length √(ħ/2mω) is 11.0 Å. The polaron is bound by 163 meV, and its mass is 0.91.", "Holes, at the zone-boundary point k = (0, 1, 0.5): the conductivity mass is 3.4, and α uses ⟨√m⟩² = 3.8, over 2 bands. Summed over the polar modes, α is 7.18, and with a mean phonon of 59 meV the length √(ħ/2mω) is 4.1 Å. The polaron is bound by 492 meV, and its mass is 120. With the band's anisotropy, the coupling is taken to add to the polaron's mass as α = 8.18 would in a round band. The bands' mixing, which is left out, would make the polaron heavier. By direction and band, the masses run from about 2.3 to 10 or more, so one mass stands for them only roughly. The polaron's binding and mass count as no value, since so strongly coupled a carrier may well trap itself and hop, which a large polaron's model doesn't describe. At 0.56 Å⁻¹ from this edge the band is still within 0.03 eV of it, where even the heaviest fitted mass would put it 0.12 eV away. So the band is flatter along that way than the model takes it to be, or has another valley there, and these carriers' values are rough."]}, "run_times": {"this_property": ["r²SCAN DFPT Γ-point phonons, permittivity and Born charges with their ground state (24 atoms, 32 k-points, further k-points of its own for the field's response): 1.9 min on 16 vCPUs (Intel Xeon).", "r²SCAN single point with band energies, 2 runs (24 atoms, 32 k-points, bands at 56 k-points): 12 s each on 16 vCPUs (AMD EPYC).", "r²SCAN single point with band energies, 2 runs (24 atoms, 32 k-points, bands at 7 k-points): 25 to 36 s each on 4 vCPUs (Intel Xeon).", "Together these used 41 vCPU-minutes."]}}